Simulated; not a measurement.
{"material": "amorphous Si₀.₉Ge₀.₁O₂ on InGaAs₂", "family": "amorphous insulators on silicon, germanium and other cubic channels", "design": {"channel": "InGaAs2", "host": "Si", "guest": "Ge", "share": 0.1, "nitrogen": 0}, "what": "one periodic stack of amorphous Si₀.₉Ge₀.₁O₂ and InGaAs₂(001), with two interfaces", "formula": "Ga24In24As40Ge5O118Si48", "method": "A stack is periodic, with two abrupt interfaces on InGaAs₂(001), and has no native oxide, interlayer, hydrogen or fixed charge. Both of the channel's faces end in Ga and In. The insulator has just enough extra anions to take the electrons of the faces' cut bonds. The channel is an unstrained, ordered cell of eight atoms, and not a random alloy. The insulator was melted and quenched between the faces by the learned potential PET-MAD, with every mass set to 25 u, under restraints that keep the channel whole, its back bonds free of anions, the anions apart and the film unpolarised. Then r²SCAN relaxed it for up to about eight steps at one k-point, with the channel's inner planes held, and lined up the two sides by the potentials at their atoms. The insulator's edges are medians over 6 cells of the glass alone, which PET-MAD quenched and r²SCAN relaxed. They are from PBE0 with 1/ε∞ of exact exchange, in one snapshot of PET-MAD's zero-point and 300 K vibrations. The channel's edges are HSE06's at r²SCAN's lattice, with the valence edge raised as spin–orbit coupling raises r²SCAN's. The code is our DFT code, but for the channel's lattice and spin–orbit shift and the glass's ε∞, which are VASP's.", "check_against_measurements": {"summary": "This method failed its check, against internal photoemission from one group on 12 channels and photoemission from seven groups on silicon. Between channels, a change in the insulator's conduction edge over the channel's valence edge was 0.68 eV off (root mean square), where 0.5 was allowed and predicting no change gives 0.70. A change of insulator was 0.69 eV off for electrons, against 0.64, and 0.87 for holes, against 0.92. Without silica, both were about twice as far off as predicting no change. Against internal photoemission, the conduction edges of insulators other than silica lay 0.5 eV too low on silicon, on average, and 0.5 eV too high on germanium. Barriers for holes were 0.7 eV too high on average, and Al₂O₃'s and HfO₂'s on silicon 0.9 to 2.3 eV too high. Nine of the alloy channels weren't compared, SiGe among them. The channel's gap, which the barrier for electrons subtracts, is unchecked, as are the density, the permittivity and the bonds.", "properties": {}}, "caveats": ["The potential feels no long-range field, and it sets where the ions near the interface end up, and so the interface's dipole. Melting eight pairs again in r²SCAN moved their mean barriers by up to 0.7 eV, and the standard errors leave that out.", "A stack has a gap if r²SCAN gives it over 0.3 eV at its one k-point. The others are averaged in, and the mean is unsound if they are the majority.", "By our own rule, a cell is partly crystallised if its cations' strongest Bragg peak is over half a perfect crystal's. Glassy ones have 0.15 to 0.4 of it, and some lie between.", "The hybrid's gaps of these glasses can miss those of real films by about 2 eV either way. Silica's is 9.9 eV against a measured 8.9 (Afanas'ev and Stesmans, 2000)."], "this_stack": {"electron_barrier_ev": 4.512, "hole_barrier_ev": 4.216, "r2scan_gap_at_one_k_point_ev": 0.312}, "mean_of_all_stacks": {"electron_barrier_ev": 4.297, "hole_barrier_ev": 4.426, "percent_with_a_gap": 50.0}, "partly_crystallised": false, "strongest_bragg_peak_of_the_cations": 0.201, "mean_atom_of_the_channel_faces": {"bonds_to_insulator_anions": 2.25, "bonds_to_insulator_cations": 0.312, "bonds_along_the_face": 0.0, "share_with_under_four_bonds": 0.125}, "largest_force_left_ev_angstrom": 0.076, "quench_ps": 13.8, "structure_from_learned_potential": {"lattice_angstrom": [[11.782, 0.0, 0.0], [0.0, 11.782, 0.0], [0.0, 0.0, 34.506]], "sites_fractional": [["Ga", 0.9917, 0.0146, 0.4185], ["In", 0.2012, 0.2363, 0.437], ["Ga", 0.038, 0.5317, 0.4579], ["In", 0.2558, 0.7506, 0.4362], ["Ga", 0.514, 0.047, 0.426], ["In", 0.7509, 0.2611, 0.41], ["Ga", 0.4938, 0.5534, 0.4295], ["In", 0.7491, 0.763, 0.4178], ["As", 0.1102, 0.3863, 0.389], ["As", 0.37, 0.1419, 0.3875], ["As", 0.1138, 0.8691, 0.3883], ["As", 0.3758, 0.6454, 0.3816], ["As", 0.599, 0.3995, 0.3843], ["As", 0.8949, 0.1397, 0.3736], ["As", 0.6121, 0.8883, 0.3781], ["As", 0.9027, 0.6245, 0.3899], ["Ga", 0.0172, 0.2669, 0.3391], ["In", 0.2524, 0.0001, 0.3443], ["Ga", 0.9985, 0.7463, 0.3428], ["In", 0.2497, 0.4967, 0.3435], ["Ga", 0.4958, 0.2564, 0.3433], ["In", 0.7531, 0.0026, 0.3388], ["Ga", 0.5065, 0.7567, 0.3395], ["In", 0.7582, 0.5105, 0.3443], ["As", 0.1151, 0.125, 0.2988], ["As", 0.385, 0.375, 0.2988], ["As", 0.1151, 0.625, 0.2988], ["As", 0.385, 0.875, 0.2988], ["As", 0.6151, 0.125, 0.2988], ["As", 0.885, 0.375, 0.2988], ["As", 0.6151, 0.625, 0.2988], ["As", 0.885, 0.875, 0.2988], ["Ga", 0.0, 0.0, 0.2561], ["In", 0.25, 0.25, 0.2561], ["Ga", 0.0, 0.5, 0.2561], ["In", 0.25, 0.75, 0.2561], ["Ga", 0.5, 0.0, 0.2561], ["In", 0.75, 0.25, 0.2561], ["Ga", 0.5, 0.5, 0.2561], ["In", 0.75, 0.75, 0.2561], ["As", 0.1151, 0.375, 0.2134], ["As", 0.385, 0.125, 0.2134], ["As", 0.1151, 0.875, 0.2134], ["As", 0.385, 0.625, 0.2134], ["As", 0.6151, 0.375, 0.2134], ["As", 0.885, 0.125, 0.2134], ["As", 0.6151, 0.875, 0.2134], ["As", 0.885, 0.625, 0.2134], ["Ga", 0.0, 0.25, 0.1707], ["In", 0.25, 0.0, 0.1707], ["Ga", 0.0, 0.75, 0.1707], ["In", 0.25, 0.5, 0.1707], ["Ga", 0.5, 0.25, 0.1707], ["In", 0.75, 0.0, 0.1707], ["Ga", 0.5, 0.75, 0.1707], ["In", 0.75, 0.5, 0.1707], ["As", 0.1151, 0.125, 0.128], ["As", 0.385, 0.375, 0.128], ["As", 0.1151, 0.625, 0.128], ["As", 0.385, 0.875, 0.128], ["As", 0.6151, 0.125, 0.128], ["As", 0.885, 0.375, 0.128], ["As", 0.6151, 0.625, 0.128], ["As", 0.885, 0.875, 0.128], ["Ga", 0.0008, 0.0035, 0.0887], ["In", 0.2443, 0.2527, 0.0845], ["Ga", 0.9951, 0.4976, 0.0849], ["In", 0.255, 0.7458, 0.0865], ["Ga", 0.5053, 0.9926, 0.0888], ["In", 0.7487, 0.2525, 0.0863], ["Ga", 0.4961, 0.5028, 0.0844], ["In", 0.7522, 0.7381, 0.0834], ["As", 0.093, 0.3624, 0.0401], ["As", 0.3908, 0.1179, 0.0486], ["As", 0.1161, 0.8811, 0.0503], ["As", 0.3985, 0.6413, 0.042], ["As", 0.6145, 0.3677, 0.0417], ["As", 0.8808, 0.1195, 0.0467], ["As", 0.5998, 0.8632, 0.0455], ["As", 0.8861, 0.6128, 0.0382], ["Ga", 0.9728, 0.2242, 0.9954], ["In", 0.2664, 0.9851, 0.0077], ["Ga", 0.9963, 0.7712, 0.0067], ["In", 0.256, 0.4943, 0.0208], ["Ga", 0.532, 0.2047, 0.0063], ["In", 0.7711, 0.9595, 0.0116], ["Ga", 0.4799, 0.8217, 0.9857], ["In", 0.7551, 0.4707, 0.9957], ["O", 0.6893, 0.1154, 0.8407], ["O", 0.4644, 0.6145, 0.7371], ["O", 0.5823, 0.0607, 0.7778], ["Si", 0.2961, 0.2893, 0.5275], ["Si", 0.733, 0.1262, 0.8848], ["O", 0.609, 0.6475, 0.4448], ["O", 0.152, 0.5323, 0.6942], ["Si", 0.3837, 0.8694, 0.628], ["O", 0.7723, 0.6907, 0.926], ["O", 0.0486, 0.2447, 0.6061], ["Si", 0.1902, 0.435, 0.6636], ["Si", 0.3312, 0.4361, 0.8871], ["Ge", 0.8779, 0.3433, 0.9193], ["O", 0.5781, 0.4281, 0.7316], ["Si", 0.1687, 0.1757, 0.5989], ["Si", 0.5374, 0.0824, 0.6176], ["O", 0.1814, 0.9529, 0.9507], ["O", 0.6927, 0.8633, 0.6793], ["Si", 0.1529, 0.2799, 0.9142], ["O", 0.3302, 0.8239, 0.4818], ["O", 0.6408, 0.0984, 0.9881], ["Ge", 0.9861, 0.0834, 0.4919], ["O", 0.4811, 0.9608, 0.9584], ["O", 0.1918, 0.5859, 0.7693], ["Si", 0.9668, 0.3484, 0.5126], ["O", 0.3328, 0.5724, 0.8912], ["O", 0.3187, 0.819, 0.9813], ["O", 0.5482, 0.481, 0.6434], ["O", 0.4353, 0.9902, 0.6164], ["O", 0.372, 0.3794, 0.002], ["O", 0.6556, 0.109, 0.515], ["O", 0.87, 0.4844, 0.9035], ["O", 0.9149, 0.4405, 0.6094], ["O", 0.0162, 0.6673, 0.7335], ["Si", 0.1656, 0.186, 0.682], ["Ge", 0.4214, 0.4453, 0.6172], ["Si", 0.9334, 0.113, 0.7049], ["Si", 0.0972, 0.0489, 0.9285], ["Si", 0.6707, 0.6334, 0.8239], ["O", 0.0542, 0.1043, 0.683], ["O", 0.1101, 0.7353, 0.9722], ["O", 0.4787, 0.1993, 0.7283], ["Si", 0.3606, 0.3158, 0.9611], ["O", 0.8939, 0.0125, 0.4605], ["Si", 0.2253, 0.7026, 0.792], ["O", 0.5409, 0.1413, 0.5769], ["O", 0.0188, 0.3038, 0.9149], ["O", 0.389, 0.3869, 0.8491], ["Si", 0.649, 0.164, 0.4724], ["O", 0.8886, 0.8584, 0.9877], ["O", 0.917, 0.8382, 0.7674], ["O", 0.723, 0.2773, 0.4679], ["O", 0.0428, 0.3896, 0.5498], ["O", 0.1432, 0.6763, 0.5841], ["Si", 0.0558, 0.7389, 0.6136], ["Si", 0.0375, 0.7951, 0.7496], ["Si", 0.2458, 0.1611, 0.7681], ["O", 0.8483, 0.4191, 0.5155], ["O", 0.8391, 0.041, 0.6813], ["O", 0.1397, 0.3206, 0.6837], ["O", 0.1859, 0.5909, 0.4688], ["O", 0.4137, 0.4557, 0.7813], ["Si", 0.478, 0.145, 0.7713], ["Si", 0.2458, 0.7412, 0.5615], ["O", 0.2434, 0.2527, 0.57], ["O", 0.1229, 0.7923, 0.7865], ["O", 0.2895, 0.7345, 0.7073], ["O", 0.4268, 0.2506, 0.529], ["O", 0.2705, 0.2855, 0.7882], ["O", 0.9495, 0.2117, 0.5134], ["O", 0.2348, 0.1609, 0.7216], ["O", 0.1678, 0.1449, 0.904], ["O", 0.9583, 0.2559, 0.7898], ["Si", 0.5313, 0.8194, 0.8576], ["Si", 0.8377, 0.827, 0.8057], ["O", 0.7439, 0.4738, 0.6822], ["O", 0.2282, 0.226, 0.4939], ["Si", 0.6619, 0.5492, 0.6543], ["O", 0.0277, 0.864, 0.5951], ["O", 0.9224, 0.6053, 0.4819], ["O", 0.3461, 0.757, 0.7782], ["O", 0.3983, 0.3939, 0.9249], ["O", 0.0313, 0.1122, 0.9635], ["O", 0.7369, 0.9203, 0.8036], ["O", 0.2259, 0.7613, 0.9097], ["Si", 0.4008, 0.7341, 0.7354], ["O", 0.7857, 0.2506, 0.8956], ["O", 0.3561, 0.0834, 0.778], ["Si", 0.8676, 0.5695, 0.6017], ["Si", 0.0338, 0.3804, 0.5966], ["O", 0.4048, 0.5421, 0.4724], ["Si", 0.6389, 0.009, 0.8158], ["O", 0.9572, 0.0655, 0.829], ["Si", 0.7106, 0.9975, 0.6722], ["O", 0.2225, 0.2902, 0.9553], ["O", 0.2054, 0.3771, 0.8866], ["O", 0.5065, 0.1572, 0.4693], ["O", 0.1517, 0.0484, 0.5832], ["Ge", 0.9245, 0.3386, 0.7491], ["O", 0.6935, 0.5729, 0.866], ["O", 0.7387, 0.5806, 0.6171], ["O", 0.0131, 0.988, 0.5289], ["O", 0.408, 0.7851, 0.8732], ["O", 0.6249, 0.0572, 0.7024], ["O", 0.6686, 0.0989, 0.4294], ["O", 0.3373, 0.7896, 0.593], ["O", 0.703, 0.5988, 0.5111], ["O", 0.5371, 0.7684, 0.5084], ["Si", 0.199, 0.8155, 0.6845], ["Si", 0.6014, 0.021, 0.9507], ["O", 0.628, 0.6594, 0.6798], ["O", 0.6862, 0.49, 0.9419], ["O", 0.1321, 0.4471, 0.6209], ["O", 0.7423, 0.793, 0.4753], ["O", 0.5697, 0.7256, 0.8268], ["O", 0.6738, 0.2671, 0.6961], ["O", 0.7853, 0.6999, 0.8101], ["O", 0.5096, 0.177, 0.6516], ["O", 0.1876, 0.8547, 0.543], ["Si", 0.752, 0.5605, 0.9087], ["O", 0.6212, 0.5462, 0.7924], ["Si", 0.5215, 0.5144, 0.7613], ["O", 0.5756, 0.7254, 0.961], ["O", 0.9454, 0.664, 0.6232], ["O", 0.5022, 0.8165, 0.7201], ["Si", 0.2939, 0.5482, 0.4994], ["O", 0.1204, 0.7488, 0.6546], ["O", 0.2299, 0.1634, 0.6413], ["O", 0.7873, 0.3908, 0.7518], ["O", 0.8673, 0.3276, 0.9711], ["O", 0.107, 0.8672, 0.7163], ["O", 0.4864, 0.249, 0.802], ["O", 0.2329, 0.6819, 0.8379], ["O", 0.2991, 0.6469, 0.5327], ["Si", 0.6993, 0.3889, 0.7153], ["Si", 0.9332, 0.9795, 0.8646], ["Si", 0.579, 0.7861, 0.6813], ["O", 0.0233, 0.4467, 0.7502], ["Si", 0.3866, 0.3431, 0.8051], ["O", 0.4456, 0.9799, 0.5233], ["O", 0.3265, 0.4384, 0.6588], ["O", 0.9119, 0.2496, 0.7086], ["Si", 0.8351, 0.5574, 0.5147], ["Si", 0.0946, 0.9396, 0.5623], ["O", 0.6224, 0.8184, 0.8922], ["O", 0.5383, 0.9451, 0.8397], ["Si", 0.0964, 0.555, 0.7361], ["O", 0.4891, 0.799, 0.6462], ["Si", 0.3022, 0.6993, 0.8771], ["O", 0.0339, 0.3835, 0.4731], ["O", 0.0338, 0.9716, 0.8966], ["Si", 0.2067, 0.8094, 0.9521], ["O", 0.8759, 0.6028, 0.5568], ["O", 0.2793, 0.4275, 0.5212], ["O", 0.6966, 0.913, 0.9523], ["O", 0.6254, 0.0937, 0.9121], ["Si", 0.9968, 0.1234, 0.7888], ["O", 0.908, 0.8563, 0.8457], ["O", 0.9429, 0.0672, 0.7499], ["O", 0.8292, 0.0293, 0.8903], ["O", 0.6621, 0.0284, 0.6294], ["Ge", 0.5055, 0.1195, 0.5273], ["Si", 0.6712, 0.7829, 0.9338], ["O", 0.4434, 0.2076, 0.9628], ["Si", 0.6448, 0.7053, 0.4878], ["O", 0.2815, 0.898, 0.6593], ["Si", 0.4549, 0.8741, 0.4921], ["Si", 0.5689, 0.1797, 0.6938], ["O", 0.5104, 0.9151, 0.452], ["O", 0.0887, 0.0996, 0.4522], ["O", 0.1332, 0.11, 0.7879]]}, "structure_after_r2scan": {"lattice_angstrom": [[11.782, 0.0, 0.0], [0.0, 11.782, 0.0], [0.0, 0.0, 34.506]], "sites_fractional": [["Ga", 0.987, 0.017, 0.42], ["In", 0.1741, 0.2535, 0.4432], ["Ga", 0.0508, 0.5257, 0.4664], ["In", 0.2561, 0.7493, 0.4353], ["Ga", 0.5017, 0.0688, 0.4283], ["In", 0.7515, 0.259, 0.4081], ["Ga", 0.5023, 0.5482, 0.4298], ["In", 0.7698, 0.7413, 0.4187], ["As", 0.1097, 0.3882, 0.3868], ["As", 0.3619, 0.1523, 0.3865], ["As", 0.1098, 0.8686, 0.3901], ["As", 0.3797, 0.6426, 0.383], ["As", 0.5978, 0.3954, 0.385], ["As", 0.8959, 0.1372, 0.373], ["As", 0.629, 0.8644, 0.3803], ["As", 0.9125, 0.6087, 0.3861], ["Ga", 0.0162, 0.2649, 0.3382], ["In", 0.25, 0.9994, 0.3451], ["Ga", 0.0002, 0.7475, 0.3423], ["In", 0.2532, 0.5011, 0.3428], ["Ga", 0.4942, 0.2539, 0.3426], ["In", 0.7492, 0.0024, 0.3401], ["Ga", 0.5023, 0.7543, 0.3397], ["In", 0.7538, 0.5055, 0.3433], ["As", 0.1151, 0.125, 0.2988], ["As", 0.385, 0.375, 0.2988], ["As", 0.1151, 0.625, 0.2988], ["As", 0.385, 0.875, 0.2988], ["As", 0.6151, 0.125, 0.2988], ["As", 0.885, 0.375, 0.2988], ["As", 0.6151, 0.625, 0.2988], ["As", 0.885, 0.875, 0.2988], ["Ga", 0.0, 0.0, 0.2561], ["In", 0.25, 0.25, 0.2561], ["Ga", 0.0, 0.5, 0.2561], ["In", 0.25, 0.75, 0.2561], ["Ga", 0.5, 0.0, 0.2561], ["In", 0.75, 0.25, 0.2561], ["Ga", 0.5, 0.5, 0.2561], ["In", 0.75, 0.75, 0.2561], ["As", 0.1151, 0.375, 0.2134], ["As", 0.385, 0.125, 0.2134], ["As", 0.1151, 0.875, 0.2134], ["As", 0.385, 0.625, 0.2134], ["As", 0.6151, 0.375, 0.2134], ["As", 0.885, 0.125, 0.2134], ["As", 0.6151, 0.875, 0.2134], ["As", 0.885, 0.625, 0.2134], ["Ga", 0.0, 0.25, 0.1707], ["In", 0.25, 0.0, 0.1707], ["Ga", 0.0, 0.75, 0.1707], ["In", 0.25, 0.5, 0.1707], ["Ga", 0.5, 0.25, 0.1707], ["In", 0.75, 0.0, 0.1707], ["Ga", 0.5, 0.75, 0.1707], ["In", 0.75, 0.5, 0.1707], ["As", 0.1151, 0.125, 0.128], ["As", 0.385, 0.375, 0.128], ["As", 0.1151, 0.625, 0.128], ["As", 0.385, 0.875, 0.128], ["As", 0.6151, 0.125, 0.128], ["As", 0.885, 0.375, 0.128], ["As", 0.6151, 0.625, 0.128], ["As", 0.885, 0.875, 0.128], ["Ga", 0.0001, 0.0039, 0.0881], ["In", 0.2456, 0.2527, 0.0837], ["Ga", 0.9952, 0.4964, 0.0838], ["In", 0.2581, 0.7434, 0.0864], ["Ga", 0.5046, 0.993, 0.0878], ["In", 0.7494, 0.2524, 0.0853], ["Ga", 0.4963, 0.5016, 0.0837], ["In", 0.7532, 0.7375, 0.0826], ["As", 0.094, 0.3616, 0.0387], ["As", 0.3925, 0.119, 0.0468], ["As", 0.1169, 0.8792, 0.0504], ["As", 0.4025, 0.6419, 0.0412], ["As", 0.6152, 0.3677, 0.04], ["As", 0.8829, 0.1198, 0.0449], ["As", 0.6004, 0.8632, 0.044], ["As", 0.888, 0.6134, 0.0366], ["Ga", 0.9778, 0.2235, 0.9931], ["In", 0.2625, 0.9867, 0.0079], ["Ga", 0.9995, 0.7727, 0.0049], ["In", 0.2556, 0.4976, 0.0201], ["Ga", 0.535, 0.2044, 0.0038], ["In", 0.7734, 0.96, 0.0095], ["Ga", 0.4859, 0.8308, 0.9826], ["In", 0.7577, 0.4695, 0.9937], ["O", 0.6994, 0.1174, 0.8375], ["O", 0.4638, 0.6057, 0.7368], ["O", 0.5959, 0.0607, 0.774], ["Si", 0.3102, 0.2833, 0.5286], ["Si", 0.7418, 0.1301, 0.8818], ["O", 0.622, 0.6395, 0.4442], ["O", 0.1643, 0.5313, 0.6947], ["Si", 0.3967, 0.8695, 0.6282], ["O", 0.7769, 0.6936, 0.9237], ["O", 0.0561, 0.2434, 0.6069], ["Si", 0.2016, 0.4329, 0.6646], ["Si", 0.3407, 0.4319, 0.8851], ["Ge", 0.8837, 0.3463, 0.9172], ["O", 0.5804, 0.4209, 0.7331], ["Si", 0.1753, 0.1737, 0.5989], ["Si", 0.5567, 0.073, 0.6151], ["O", 0.1915, 0.9521, 0.9476], ["O", 0.7051, 0.8578, 0.6823], ["Si", 0.1588, 0.2826, 0.9128], ["O", 0.3349, 0.8212, 0.4799], ["O", 0.6452, 0.1005, 0.9854], ["Ge", 0.9805, 0.0773, 0.4946], ["O", 0.4874, 0.9653, 0.9538], ["O", 0.1928, 0.5876, 0.7701], ["Si", 0.9682, 0.3412, 0.5163], ["O", 0.3531, 0.5672, 0.8796], ["O", 0.3252, 0.8237, 0.982], ["O", 0.5595, 0.4759, 0.6436], ["O", 0.4492, 0.9865, 0.6126], ["O", 0.372, 0.3797, 0.0029], ["O", 0.6695, 0.0768, 0.5104], ["O", 0.8777, 0.4878, 0.9019], ["O", 0.9233, 0.4385, 0.6119], ["O", 0.0274, 0.6731, 0.7301], ["Si", 0.176, 0.1836, 0.6816], ["Ge", 0.4342, 0.4309, 0.6185], ["Si", 0.9448, 0.1124, 0.7043], ["Si", 0.1068, 0.0497, 0.9266], ["Si", 0.6832, 0.6372, 0.8216], ["O", 0.0637, 0.1036, 0.6812], ["O", 0.1147, 0.7405, 0.9705], ["O", 0.4853, 0.193, 0.7241], ["Si", 0.3627, 0.3216, 0.9612], ["O", 0.8878, 0.0115, 0.4619], ["Si", 0.2278, 0.705, 0.7924], ["O", 0.5732, 0.1266, 0.5738], ["O", 0.0242, 0.3041, 0.9134], ["O", 0.3993, 0.3571, 0.852], ["Si", 0.6702, 0.1442, 0.4702], ["O", 0.8904, 0.8577, 0.9856], ["O", 0.9255, 0.8412, 0.7646], ["O", 0.7569, 0.2482, 0.467], ["O", 0.0459, 0.3901, 0.5515], ["O", 0.1532, 0.6729, 0.5839], ["Si", 0.0677, 0.7358, 0.6141], ["Si", 0.0464, 0.8003, 0.7468], ["Si", 0.2593, 0.1593, 0.7673], ["O", 0.851, 0.4144, 0.5162], ["O", 0.8514, 0.0366, 0.6814], ["O", 0.1503, 0.3181, 0.684], ["O", 0.196, 0.5826, 0.4715], ["O", 0.4301, 0.4601, 0.7886], ["Si", 0.4904, 0.1433, 0.7678], ["Si", 0.2579, 0.7389, 0.5629], ["O", 0.2478, 0.2507, 0.5694], ["O", 0.1319, 0.7987, 0.7834], ["O", 0.2991, 0.7393, 0.7078], ["O", 0.4386, 0.2399, 0.5328], ["O", 0.2877, 0.2848, 0.7858], ["O", 0.9546, 0.2048, 0.5186], ["O", 0.2446, 0.1561, 0.7208], ["O", 0.1752, 0.1477, 0.9024], ["O", 0.977, 0.2597, 0.7879], ["Si", 0.5392, 0.8219, 0.854], ["Si", 0.8486, 0.8301, 0.8035], ["O", 0.7504, 0.4736, 0.6853], ["O", 0.2484, 0.2207, 0.4932], ["Si", 0.6697, 0.5464, 0.6563], ["O", 0.0369, 0.8595, 0.5952], ["O", 0.9278, 0.599, 0.4836], ["O", 0.3532, 0.751, 0.7795], ["O", 0.3974, 0.4081, 0.9266], ["O", 0.0409, 0.1104, 0.9624], ["O", 0.747, 0.9219, 0.8009], ["O", 0.25, 0.7457, 0.9124], ["Si", 0.4078, 0.7296, 0.7367], ["O", 0.7932, 0.2553, 0.8918], ["O", 0.3697, 0.0813, 0.7764], ["Si", 0.8764, 0.5673, 0.6042], ["Si", 0.0421, 0.3793, 0.5988], ["O", 0.416, 0.5421, 0.4732], ["Si", 0.6492, 0.0107, 0.8129], ["O", 0.9677, 0.0711, 0.8279], ["Si", 0.724, 0.9904, 0.6724], ["O", 0.2259, 0.2935, 0.9543], ["O", 0.2111, 0.3812, 0.8856], ["O", 0.5272, 0.1679, 0.471], ["O", 0.1548, 0.0481, 0.5822], ["Ge", 0.9315, 0.3379, 0.7479], ["O", 0.703, 0.575, 0.8634], ["O", 0.7485, 0.5803, 0.6197], ["O", 0.0198, 0.9751, 0.5278], ["O", 0.4143, 0.787, 0.868], ["O", 0.6358, 0.0549, 0.7002], ["O", 0.6632, 0.0936, 0.4242], ["O", 0.3508, 0.7847, 0.5943], ["O", 0.7091, 0.5985, 0.5119], ["O", 0.5448, 0.7728, 0.5028], ["Si", 0.2107, 0.8192, 0.6839], ["Si", 0.6084, 0.025, 0.9473], ["O", 0.6319, 0.6558, 0.6811], ["O", 0.6922, 0.4912, 0.9393], ["O", 0.1425, 0.4456, 0.6218], ["O", 0.7546, 0.7876, 0.4744], ["O", 0.5814, 0.7287, 0.8235], ["O", 0.6802, 0.2671, 0.6941], ["O", 0.7984, 0.7025, 0.8082], ["O", 0.527, 0.1717, 0.6474], ["O", 0.2007, 0.8532, 0.5444], ["Si", 0.7591, 0.5632, 0.9066], ["O", 0.6374, 0.5519, 0.7887], ["Si", 0.5296, 0.5131, 0.7623], ["O", 0.579, 0.7311, 0.9582], ["O", 0.9575, 0.6613, 0.6241], ["O", 0.5131, 0.8101, 0.7231], ["Si", 0.3081, 0.5446, 0.5014], ["O", 0.1368, 0.7471, 0.6539], ["O", 0.24, 0.1615, 0.6406], ["O", 0.7908, 0.378, 0.7529], ["O", 0.871, 0.3275, 0.9688], ["O", 0.1154, 0.8735, 0.7136], ["O", 0.5037, 0.2485, 0.7977], ["O", 0.2265, 0.6935, 0.8387], ["O", 0.3119, 0.6454, 0.5337], ["Si", 0.7027, 0.3844, 0.7167], ["Si", 0.9426, 0.9833, 0.8627], ["Si", 0.5888, 0.784, 0.684], ["O", 0.0203, 0.4541, 0.7471], ["Si", 0.402, 0.3373, 0.8059], ["O", 0.4509, 0.9814, 0.518], ["O", 0.3376, 0.4334, 0.6595], ["O", 0.9215, 0.2489, 0.7072], ["Si", 0.8392, 0.5533, 0.517], ["Si", 0.1029, 0.9353, 0.5625], ["O", 0.6283, 0.8212, 0.8892], ["O", 0.5468, 0.9476, 0.836], ["Si", 0.102, 0.5581, 0.7352], ["O", 0.5013, 0.8043, 0.6486], ["Si", 0.3131, 0.6973, 0.8744], ["O", 0.0406, 0.3728, 0.4763], ["O", 0.0426, 0.9732, 0.8947], ["Si", 0.2168, 0.8091, 0.9514], ["O", 0.8816, 0.5969, 0.5586], ["O", 0.2946, 0.4221, 0.5219], ["O", 0.7028, 0.9166, 0.9492], ["O", 0.6342, 0.0988, 0.9091], ["Si", 0.0116, 0.1263, 0.7881], ["O", 0.9188, 0.8609, 0.8431], ["O", 0.9579, 0.0691, 0.7492], ["O", 0.8379, 0.0334, 0.888], ["O", 0.677, 0.0142, 0.6288], ["Ge", 0.5225, 0.1132, 0.5259], ["Si", 0.6761, 0.7864, 0.931], ["O", 0.4474, 0.2147, 0.9604], ["Si", 0.6537, 0.703, 0.4867], ["O", 0.2933, 0.9015, 0.6584], ["Si", 0.4591, 0.8754, 0.4873], ["Si", 0.5792, 0.1761, 0.6907], ["O", 0.5011, 0.9225, 0.4449], ["O", 0.0798, 0.1045, 0.4544], ["O", 0.1477, 0.1104, 0.788]]}, "definitions": "The barrier for holes is the channel's valence edge less the insulator's, and that for electrons is the insulator's conduction edge less the channel's. By our own rule, the glass's valence edge passes over one filled level for every 20 anions, which in oxides usually puts it 0.2 to 0.7 eV under the highest, and with nitrogen can put it further. Its conduction edge passes over up to as many empty levels that are spread over fewer than ten atoms.", "run_times": ["r²SCAN and HSE06 on the channel's crystal in our DFT code (8 atoms): 279 s on 16 vCPUs (AMD EPYC).", "melt, quench and vibrations of the glass with PET-MAD, 6 runs (117 atoms): 914 to 1,904 s each on 4 vCPUs (AMD EPYC, Intel Xeon).", "r²SCAN relaxation of the glass in our DFT code, 6 runs (117 atoms): 102 to 720 s each on 16 vCPUs (AMD EPYC, Intel Xeon).", "levels of the glass in our DFT code, once with HSE06 and twice with dielectric-dependent PBE0, 6 runs (117 atoms): 226 to 558 s each on 16 vCPUs (AMD EPYC, Intel Xeon).", "melt and quench of the insulator on the channel with PET-MAD, 10 runs (259 atoms): 670 to 1,836 s each on 16 vCPUs (AMD EPYC, Intel Xeon).", "r²SCAN relaxation of the stack in our DFT code, 10 runs (259 atoms): 249 to 526 s each on 16 vCPUs (AMD EPYC, Intel Xeon)."]}